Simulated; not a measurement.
{"material": "amorphous SiO₂/largely crystalline HfO₂ with an oxide layer of 50% Al and 50% Ba", "family": "dipole layers between amorphous silica and largely crystalline hafnia", "design": {"dopant": "Ba", "codopant": "Al", "share": 50}, "added_cations_1e14_per_cm2": {"Al": 3.63, "Ba": 3.63}, "method": "Learned potentials made this structure. NEP89 quenched the two films, and PET-MAD relaxed them, and then, with every mass set to 25 u, melted the middle of the stack at 5000 K, held it at 3200 K for 4.5 ps, cooled it to 1400 K in 9 ps and then to 100 K, and relaxed it. r²SCAN at 500 eV (PAW, Γ point, dipole correction) then relaxed it for up to 12 steps, towards 0.12 eV/Å. Atoms tagged 0 stayed where the potentials put them, and those tagged 2 moved as one body. The undoped stacks' and crystalline oxides' values were calculated beforehand in the DFT code, with the same PAW files. A threshold shift is the vacuum step of a blank, which is the same stack with a layer of HfO₂, less this stack's.", "check_against_measurements": "This method missed its check: for six elements, differences between mean shifts were 0.32 V off, where 0.25 was allowed and predicting no change gives 0.44. That supports a large change's direction, and not its size. The other quantities are unchecked. Measured with Al alone, in other stacks: +40 mV for each 10¹⁴/cm² (Suarez-Segovia et al., IEEE Electron Device Letters), and +0.12 V for 0.56 nm of its oxide (Zheng et al., IEEE Transactions on Electron Devices, 2022). No measured shift was compared for Ba.", "limits": "There is no silicon channel, gate metal or fixed charge, and the layer was put at the interface by hand. The potentials have no explicit long-range electrostatics. PET-MAD's energies favour large dipoles more than r²SCAN's do, so it probably exaggerates differences between layers. The slab's free faces can set its gap. The melt's height is fixed by an assumed volume for each oxide, which the added thickness mostly repeats.", "note": "This is one small glass. Its step scatters from glass to glass by 0.6 to 1.2 V, depending on the layer, so only the mean of many is a prediction. A state's shares are as the DFT code divides it among the atoms, and another division would give other shares.", "zero_of_the_shifts": "The blank only adds HfO₂ to HfO₂, which should shift nothing, yet its vacuum step lies 0.26 ± 0.05 V from that of the stack with no layer, for an unknown cause. So the zero of these shifts is unsure by about that much, and those from the blank were mostly more negative than the measured ones.", "threshold_shift_of_all_cells_V": {"mean": -0.695, "standard_error": 0.081, "cells": 128, "mean_from_the_stack_with_no_layer": -0.43}, "r2SCAN": {"vacuum_step_hafnia_less_silica_eV": -1.524, "slab_gap_eV": 3.96, "highest_filled_state_shares": {"O": 0.96, "Si": 0.0, "Hf": 0.02, "Al": 0.02, "Ba": 0.0}, "lowest_empty_state_shares": {"O": 0.41, "Si": 0.0, "Hf": 0.59, "Al": 0.0, "Ba": 0.0}, "threshold_shift_V": -0.475, "largest_force_left_eV_per_angstrom": 0.115, "dopants": {"Al": {"effective_coordination_number": 3.91, "oxygen_bond_angstrom": 1.766, "share_of_its_oxygens_on_Si": 0.15, "share_of_its_oxygens_on_Hf": 0.62}, "Ba": {"effective_coordination_number": 5.12, "oxygen_bond_angstrom": 2.744, "share_of_its_oxygens_on_Si": 0.53, "share_of_its_oxygens_on_Hf": 0.29}}, "Si_O_Si_bridges": 45, "oxygens_on_one_Si": 6, "O_O_bonds": 0}, "HSE06_on_that_structure": {"vacuum_step_hafnia_less_silica_eV": -1.686, "slab_gap_eV": 4.982}, "structure_from_the_learned_potentials": {"cell_angstrom": [10.5, 10.5, 29.0], "elements": "O O O O Si O O Si O O O Si O O Si O O Si O O O O O O O O O O Si O Si O Si O O Si O Si O O O O Si O Si O O Si O O Si Si Si O O Si O O O O O Si Si O Si Si O Si Si Si O O O O O O O O O O O Hf Hf O Hf Hf O O O O O O O O O O O O O Hf O Hf O Hf O O O Hf O O O O Hf O O O O O Hf O Hf O Hf Hf Hf Hf Hf Hf Hf Hf O O O Hf Hf O O Hf O O O Hf O Hf Al O Ba O Ba O O O Al O O Al Ba O Ba O Al O", "tags": "101111010100111100110011010010011000100010010101010101110000000101001001112111112221212111222121222222121211122211112212112111112122122222221112111111111111111111", "positions_angstrom": [[1.541, 1.934, 9.86], [8.316, 8.392, 5.387], [2.818, 3.716, 11.427], [1.568, 10.213, 12.437], [3.104, 0.154, 12.956], [8.614, 4.79, 12.132], [6.318, 6.711, 5.208], [2.929, 2.336, 10.655], [1.421, 1.264, 5.462], [6.146, 0.556, 10.445], [6.534, 1.057, 5.887], [5.37, 5.598, 5.9], [3.75, 9.976, 9.925], [4.223, 5.403, 9.737], [8.57, 8.85, 11.417], [10.311, 2.89, 12.503], [9.181, 1.003, 5.528], [1.27, 0.757, 8.759], [7.973, 10.148, 12.159], [7.925, 2.229, 11.411], [0.269, 9.429, 5.663], [5.67, 9.144, 5.695], [8.003, 7.454, 12.046], [3.249, 7.597, 8.646], [2.613, 5.385, 7.503], [6.564, 5.635, 10.782], [7.86, 4.992, 8.065], [8.038, 2.604, 7.245], [5.054, 6.167, 10.922], [3.978, 0.631, 5.663], [2.709, 4.539, 6.119], [9.07, 6.21, 9.994], [3.544, 8.4, 10.007], [3.137, 3.019, 6.416], [5.168, 0.045, 7.96], [8.206, 8.943, 8.287], [0.945, 9.974, 9.702], [0.126, 0.5, 6.046], [1.202, 4.577, 5.527], [2.591, 0.856, 7.832], [3.452, 1.272, 11.807], [9.595, 8.329, 7.709], [6.825, 8.054, 5.97], [4.915, 7.77, 10.619], [2.78, 1.459, 6.331], [4.182, 2.08, 9.579], [8.992, 4.563, 5.725], [8.042, 6.035, 11.266], [10.44, 6.802, 5.734], [6.145, 1.283, 13.109], [10.389, 5.257, 6.208], [1.109, 9.305, 11.178], [3.793, 6.082, 8.344], [10.175, 8.697, 11.593], [9.502, 3.706, 9.94], [6.987, 0.95, 11.803], [3.939, 5.173, 5.231], [8.042, 10.459, 7.722], [7.034, 8.044, 7.599], [0.086, 0.824, 7.658], [4.993, 6.322, 7.301], [9.786, 8.22, 6.093], [7.77, 4.099, 6.715], [8.149, 8.937, 9.87], [9.235, 4.966, 8.934], [4.855, 0.594, 9.464], [6.305, 4.276, 6.056], [5.329, 0.082, 6.338], [9.138, 3.294, 11.521], [7.97, 1.132, 6.61], [10.423, 5.112, 7.842], [2.226, 8.124, 10.958], [9.963, 3.579, 20.206], [8.879, 1.882, 18.648], [5.733, 7.033, 23.737], [6.923, 6.83, 19.698], [6.982, 6.21, 17.01], [9.64, 6.924, 20.082], [4.358, 5.363, 18.151], [4.365, 4.535, 15.736], [8.495, 1.782, 21.975], [1.775, 8.778, 23.364], [4.362, 0.03, 22.264], [4.086, 9.356, 13.004], [9.609, 3.532, 22.264], [5.652, 5.223, 19.693], [5.773, 5.276, 21.781], [6.947, 3.798, 19.358], [7.465, 8.768, 18.183], [10.013, 8.666, 17.993], [8.174, 7.028, 23.79], [2.923, 0.029, 23.788], [3.246, 5.28, 21.976], [9.744, 10.444, 20.156], [0.482, 7.031, 23.736], [4.407, 3.418, 20.201], [5.733, 3.529, 23.739], [0.525, 8.778, 21.779], [2.923, 3.529, 23.792], [1.774, 5.279, 23.364], [8.174, 0.029, 23.788], [7.027, 8.778, 23.365], [9.782, 5.44, 17.876], [1.775, 1.777, 23.364], [1.392, 3.645, 16.171], [0.523, 5.28, 21.778], [6.823, 0.392, 19.146], [0.771, 8.995, 19.744], [4.44, 7.112, 20.15], [3.246, 1.781, 21.975], [8.497, 8.779, 21.975], [8.494, 5.28, 21.974], [8.342, 6.958, 18.277], [1.893, 2.921, 19.039], [1.808, 0.364, 19.867], [4.895, 8.127, 17.848], [8.174, 3.531, 23.791], [5.773, 1.771, 21.782], [0.316, 1.752, 19.448], [0.523, 1.77, 21.78], [3.118, 3.824, 17.207], [4.484, 10.412, 20.119], [7.026, 1.778, 23.366], [5.833, 8.803, 19.476], [3.101, 7.144, 18.466], [0.419, 5.396, 19.644], [7.433, 2.045, 19.964], [8.64, 10.441, 17.893], [4.36, 3.531, 22.268], [3.495, 1.635, 19.524], [2.923, 7.029, 23.789], [5.774, 8.777, 21.781], [1.799, 5.414, 18.039], [9.612, 0.03, 22.262], [7.026, 5.279, 23.366], [3.246, 8.779, 21.974], [0.483, 3.531, 23.734], [4.361, 7.031, 22.265], [5.733, 0.03, 23.737], [0.482, 0.03, 23.736], [8.212, 0.225, 16.084], [5.118, 6.384, 16.283], [2.464, 7.183, 13.679], [9.611, 7.03, 22.262], [0.573, 5.152, 16.658], [3.049, 0.985, 14.322], [1.128, 5.373, 12.503], [3.064, 7.027, 16.392], [5.871, 10.144, 15.162], [2.106, 8.916, 18.164], [4.504, 6.047, 12.418], [1.662, 7.11, 19.933], [4.112, 7.586, 13.354], [0.508, 6.239, 15.348], [0.278, 0.59, 17.558], [0.864, 9.493, 17.053], [0.373, 1.306, 14.648], [5.292, 7.5, 14.669], [4.549, 3.289, 13.416], [3.959, 2.07, 17.661], [1.759, 7.461, 15.224], [1.132, 9.101, 15.435]]}, "structure_after_r2SCAN": {"cell_angstrom": [10.5, 10.5, 29.0], "elements": "O O O O Si O O Si O O O Si O O Si O O Si O O O O O O O O O O Si O Si O Si O O Si O Si O O O O Si O Si O O Si O O Si Si Si O O Si O O O O O Si Si O Si Si O Si Si Si O O O O O O O O O O O Hf Hf O Hf Hf O O O O O O O O O O O O O Hf O Hf O Hf O O O Hf O O O O Hf O O O O O Hf O Hf O Hf Hf Hf Hf Hf Hf Hf Hf O O O Hf Hf O O Hf O O O Hf O Hf Al O Ba O Ba O O O Al O O Al Ba O Ba O Al O", "tags": "101111010100111100110011010010011000100010010101010101110000000101001001112111112221212111222121222222121211122211112212112111112122122222221112111111111111111111", "positions_angstrom": [[1.531, 1.947, 9.84], [8.316, 8.392, 5.387], [2.823, 3.707, 11.402], [1.454, 10.229, 12.384], [2.975, 0.149, 12.916], [8.58, 4.755, 12.127], [6.318, 6.711, 5.208], [2.92, 2.326, 10.633], [1.421, 1.264, 5.462], [6.139, 0.502, 10.439], [6.534, 1.057, 5.887], [5.37, 5.598, 5.9], [3.726, 9.976, 9.9], [4.22, 5.398, 9.728], [8.55, 8.819, 11.407], [10.268, 2.833, 12.438], [9.181, 1.003, 5.528], [1.27, 0.757, 8.759], [8.006, 10.147, 12.132], [7.835, 2.223, 11.43], [0.269, 9.429, 5.663], [5.67, 9.144, 5.695], [7.974, 7.434, 12.055], [3.239, 7.593, 8.634], [2.613, 5.385, 7.503], [6.518, 5.624, 10.84], [7.86, 4.992, 8.065], [8.038, 2.604, 7.245], [5.009, 6.175, 10.929], [3.978, 0.631, 5.663], [2.709, 4.539, 6.119], [9.049, 6.19, 10.01], [3.534, 8.403, 9.991], [3.137, 3.019, 6.416], [5.168, 0.045, 7.96], [8.206, 8.943, 8.287], [0.922, 9.97, 9.68], [0.126, 0.5, 6.046], [1.202, 4.577, 5.527], [2.591, 0.856, 7.832], [3.391, 1.256, 11.791], [9.595, 8.329, 7.709], [6.825, 8.054, 5.97], [4.904, 7.773, 10.605], [2.78, 1.459, 6.331], [4.189, 2.068, 9.586], [8.992, 4.563, 5.725], [8.014, 6.014, 11.279], [10.44, 6.802, 5.734], [6.067, 1.174, 13.105], [10.389, 5.257, 6.208], [1.066, 9.272, 11.138], [3.793, 6.082, 8.344], [10.152, 8.622, 11.541], [9.455, 3.683, 9.924], [6.948, 0.897, 11.815], [3.939, 5.173, 5.231], [8.042, 10.459, 7.722], [7.034, 8.044, 7.599], [0.086, 0.824, 7.658], [4.993, 6.322, 7.301], [9.786, 8.22, 6.093], [7.77, 4.099, 6.715], [8.117, 8.905, 9.865], [9.235, 4.966, 8.934], [4.852, 0.578, 9.464], [6.305, 4.276, 6.056], [5.329, 0.082, 6.338], [9.072, 3.261, 11.496], [7.97, 1.132, 6.61], [10.423, 5.112, 7.842], [2.212, 8.124, 10.93], [9.521, 3.446, 20.068], [8.386, 1.706, 18.613], [5.253, 6.869, 23.599], [6.465, 6.686, 19.6], [6.519, 5.997, 16.971], [9.158, 6.739, 19.948], [3.895, 5.218, 18.035], [3.942, 4.433, 15.615], [8.015, 1.617, 21.836], [1.296, 8.614, 23.225], [3.882, -0.134, 22.126], [3.919, 9.328, 12.95], [9.129, 3.367, 22.126], [5.209, 5.077, 19.555], [5.294, 5.112, 21.643], [6.487, 3.637, 19.253], [7.012, 8.607, 18.062], [9.564, 8.51, 17.856], [7.695, 6.863, 23.651], [2.443, -0.135, 23.65], [2.766, 5.116, 21.837], [9.27, 10.251, 20.022], [0.002, 6.867, 23.597], [3.936, 3.261, 20.058], [5.253, 3.365, 23.6], [0.045, 8.613, 21.64], [2.443, 3.365, 23.653], [1.295, 5.115, 23.225], [7.694, -0.136, 23.649], [6.548, 8.614, 23.226], [9.366, 5.336, 17.694], [1.296, 1.613, 23.225], [0.983, 3.521, 16.025], [0.044, 5.116, 21.639], [6.313, 0.214, 19.003], [0.311, 8.846, 19.62], [3.966, 6.954, 20.022], [2.766, 1.616, 21.836], [8.018, 8.614, 21.836], [8.015, 5.116, 21.835], [7.887, 6.814, 18.177], [1.423, 2.758, 18.9], [1.33, 0.21, 19.758], [4.452, 7.973, 17.739], [7.694, 3.367, 23.653], [5.294, 1.607, 21.643], [-0.157, 1.602, 19.339], [0.043, 1.606, 21.641], [2.706, 3.69, 17.072], [4.002, 10.253, 19.985], [6.546, 1.613, 23.227], [5.378, 8.654, 19.36], [2.629, 6.996, 18.358], [-0.044, 5.233, 19.49], [6.878, 1.858, 19.856], [8.187, 10.285, 17.798], [3.88, 3.366, 22.129], [3.011, 1.482, 19.386], [2.443, 6.865, 23.65], [5.294, 8.613, 21.643], [1.364, 5.256, 17.904], [9.132, -0.134, 22.124], [6.546, 5.115, 23.227], [2.766, 8.615, 21.836], [0.003, 3.367, 23.595], [3.881, 6.867, 22.126], [5.253, -0.134, 23.599], [0.002, -0.135, 23.597], [7.747, 0.121, 16.019], [4.693, 6.284, 16.212], [2.214, 7.18, 13.577], [9.132, 6.866, 22.124], [0.173, 5.05, 16.486], [2.935, 0.946, 14.3], [1.043, 5.29, 12.37], [2.641, 6.908, 16.289], [5.388, 10.131, 15.231], [1.648, 8.772, 18.046], [4.368, 6.06, 12.388], [1.179, 6.951, 19.805], [3.873, 7.568, 13.304], [0.186, 6.132, 15.164], [-0.18, 0.442, 17.45], [0.408, 9.352, 16.932], [0.162, 1.27, 14.586], [4.971, 7.469, 14.672], [4.54, 3.251, 13.372], [3.514, 1.915, 17.534], [1.405, 7.382, 15.084], [0.76, 9.01, 15.319]]}, "run_times": ["melt and quench of 2 cells with the learned potential PET-MAD, 64 runs (162 atoms): 2,515 to 5,271 s each on 4 vCPUs (AMD EPYC, Intel Xeon).", "r²SCAN relaxation, 128 runs (162 atoms): 84 to 915 s each on 16 vCPUs (AMD EPYC, Intel Xeon).", "HSE06 single point, 4 runs (162 atoms): 379 to 1,149 s each on 16 vCPUs (AMD EPYC, Intel Xeon)."]}